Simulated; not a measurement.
{"formula": "Au4SiSb", "space_group": "P-1", "property": "Mössbauer parameters", "of": {"nucleus": "121Sb"}, "method": {"name": "r²SCAN", "program": "dft", "known_error": "In our tests its isomer shifts missed 16 measured ones by 0.5 mm/s on average, and its quadrupole couplings missed 83 measured ones of various elements, three of them Sb's, by 10% in the median."}, "notes": ["The parameters are for atoms at rest. Velocities are for the γ ray of 37.13 keV. The coupling is eQVzz, for the ground level's tabulated quadrupole moment Q of −543 mb (Stone, IAEA, INDC(NDS)-0833, 2021).", "The isomer shift is against InSb, from the density at the nucleus by a straight line that is fitted to the measured shifts of 16 sites. In our tests that line put InSb itself at +0.47 mm/s, and not at zero. How well it ranks similar crystals hasn't been tested.", "Spin–orbit coupling is left out, which can move the gradients at and beside Au and Sb. In our tests it moved some heavy elements' by next to nothing, and Bi's in Bi₂Se₃ by over half."], "caution": "The crystal's structure or ground state is in some doubt; see the notes after the results.", "values": {"sites": {"Sb": {"isomer_shift_mm_per_s": -2.68, "quadrupole_coupling_mm_per_s": -6.57, "Vzz_1e21_V_per_m2": 15.0, "asymmetry": 0.71, "Vzz_axis": "at 85° to its shortest bond (to Au)"}}}, "structure": {"cell": {"a": 4.73, "b": 6.907, "c": 8.096, "alpha": 99.2, "beta": 89.99, "gamma": 69.69}, "sites": [["Au", "2i", 0.0223, 0.34, 0.1], ["Au", "2i", -0.1497, 0.8913, 0.3991], ["Au", "2i", 0.3489, 0.9105, 0.8772], ["Au", "2i", 0.302, 0.4009, 0.4312], ["Si", "2i", -0.1347, 0.2537, 0.3641], ["Sb", "2i", 0.4531, 0.2803, 0.8361]], "relaxed_in": "r²SCAN", "starting_structure": "a calculated one from the Alexandria database"}, "ground_state": {"method": "r²SCAN", "program": "dft", "energy_above_hull_meV_per_atom": 24, "magnetic_order": "none"}, "notes_on_the_results": {"notes": ["By Löwdin's projections, Sb's valence shell holds 1.87 s and 3.47 p electrons, of which the p orbital along the axis of Vzz holds 1.04 electrons, and the two across it 1.22 each on average. These counts move charge from anions to cations, so they compare only between sites with like neighbours, and to about 0.03 electron. In our tests an imbalance of under 0.2 electron followed the gradient poorly. In a few test crystals an s electron was worth about −19 mm/s of shift, and a p electron +1.", "The remaining notes are on the crystal's structure and ground state.", "The crystal's relaxation moved far from the starting structure."]}, "run_times": {"this_property": ["r²SCAN single point with electric field gradients, 2 runs (12 atoms): 19 s (378 k-points) and 35 s (882 k-points) on 16 vCPUs (AMD EPYC).", "r²SCAN single point (12 atoms, 378 k-points): 46 s on 16 vCPUs (AMD EPYC).", "Together these used 27 vCPU-minutes."]}}